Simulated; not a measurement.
{"formula": "Ni5ZnGa2", "space_group": "I4/mmm", "property": "electric field gradients and quadrupole couplings", "method": {"name": "r²SCAN", "program": "our DFT code", "known_error": "In our tests on 74 crystals, 83 quadrupole couplings of various elements lay typically 10% from the measured ones, and within 25% four times in five, though small ones can be far off."}, "notes": ["The gradients are for atoms at rest. Vzz is the tensor's principal value of largest size. A coupling is the size of eQVzz/h, for the isotope's tabulated quadrupole moment Q (Stone, IAEA, INDC(NDS)-0833, 2021). A site's number counts its element's sites in the structure's order."], "caution": "Some of these results are doubtful; see the notes after them.", "values": {"sites": {"Ni1": {"Vzz_1e21_V_per_m2": 1.01, "asymmetry": 0.0, "isotope": "61Ni", "quadrupole_coupling_size_MHz": 3.95, "highest_NQR_line_MHz": 1.97}, "Ni2": {"Vzz_1e21_V_per_m2": 0.77, "asymmetry": 0.32, "isotope": "61Ni", "quadrupole_coupling_size_MHz": 3.0, "highest_NQR_line_MHz": 1.53}, "Zn": {"Vzz_1e21_V_per_m2": 1.83, "asymmetry": 0.0, "isotope": "67Zn", "quadrupole_coupling_size_MHz": 5.39, "highest_NQR_line_MHz": 1.62}, "Ga": {"Vzz_1e21_V_per_m2": -1.38, "asymmetry": 0.0, "Vzz_axis": "along c (towards a neighbouring Ni)", "isotope": "69Ga", "quadrupole_coupling_size_MHz": 5.73, "highest_NQR_line_MHz": 2.86}}}, "structure": {"cell": {"a": 4.13, "c": 10.713}, "sites": [["Ni", "2a", 0, 0, 0], ["Ni", "8g", 0, 0.5, 0.1251], ["Zn", "2b", 0, 0, 0.5], ["Ga", "4e", 0, 0, 0.2438]], "relaxed_in": "r²SCAN", "starting_structure": "a calculated one from the Alexandria database"}, "ground_state": {"method": "r²SCAN", "program": "our DFT code", "energy_above_hull_meV_per_atom": 67, "magnetic_order": "none"}, "notes_on_the_results": {"notes": ["By Löwdin's projections, Ga's p orbital along the axis of Vzz holds 0.98 electrons, and the two across it 0.84 each on average. These counts move charge from anions to cations, so they compare only between sites with like neighbours, and to about 0.03 electron. In our tests an imbalance of under 0.2 electron followed the gradient poorly.", "The gradient at Ni1 and Ni2 is less sure than the known error says. In our repeats of gradients over 0.3 × 10²¹ V/m² that passed our other checks, our DFT code's and VASP's sizes differed by over a quarter at 17 of 48 sites of Ni and 12 of 44 of Ir, against 4% of all others.", "At Ni1, Ni2 and Zn, a coarser mesh of k-points may change the gradient by up to a quarter, or by 0.04 × 10²¹ V/m² where it is small.", "The remaining notes are on the crystal's structure and ground state.", "The crystal lies 67 meV per atom above another structure of this formula, one built by analogy with a form of Ni₅Ga₂Al, in space group Cmmm."]}, "run_times": {"this_property": ["Our DFT code, r²SCAN single point with electric field gradients (8 atoms, 4,608 k-points): 18 s on 16 vCPUs (AMD EPYC).", "Our DFT code, r²SCAN single point with electric field gradients (8 atoms, 2,048 k-points): 32 s on 4 vCPUs (AMD EPYC).", "Our DFT code, r²SCAN single point (8 atoms, 972 k-points): 32 s on 4 vCPUs (Intel Xeon).", "Together these used 9.1 vCPU-minutes."]}}